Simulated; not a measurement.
{"material": "amorphous Ge₆₂Nb₂₆Hf₁₂ oxide", "family": "optical oxide films and glasses", "design": {"base": "Ge", "second": "Nb", "second_percent": 26, "third": "Hf", "third_percent": 12, "fourth": null, "fourth_percent": 0}, "nominal_atomic_percent": {"Ge": 19.81, "Hf": 3.83, "Nb": 8.31, "O": 68.05}, "method": "The learned potential PET-MAD-S 1.6 cooled 6 melts of about 98 atoms (starting temperature 3400 to 4100 K) at 76 to 90 K/ps, with its pressure corrected to DFT's, to 45% of their starting temperature, and then to 300 K in a few ps. r²SCAN+rVV10 then relaxed each glass's atoms and volume at 0 K. Springs kept the hot anions from pairing. So fast a quench leaves more disorder than a real glass has, and the composition may really crystallise or unmix. VASP then calculated the cells in r²SCAN+rVV10 at one k-point, without spin. A cell counts as relaxed if no force is over 0.15 eV/Å. A learned potential proposes how the ions follow a strain or a field, and directions in which it slides are pinned. That can leave one cell's modulus a fifth too high. The moduli are Voigt's averages, an upper bound. Neighbours are counted within 1.32 times the cation's usual distance to its three nearest anions, and their means are over the cations. The mean bond length averages each kind of bond's median. The formation energy is from the elements' crystals and molecules, whose runs had their own cutoff and k-meshes, with no correction. The electrons' responses are plain r²SCAN's. The spectrum is of independent electrons on a finer mesh, with the empty bands raised by HSE06's shift. Tauc's line is fitted where α is 30,000 to 200,000 per cm, and no gap is given where it ends well below the cells' lowest transitions. The index is at 633 nm, from ε∞ in a finite field, with that spectrum's dispersion.", "check_against_measurements": {"summary": "Against measurements on dense films and bulk glasses of oxides and oxynitrides, this method's mean error, and its root-mean-square error in a change, were: density 1% low and 5% (45 cases); Young's modulus 18% low and 21% (29 cases); index 1% high and 3% (34 cases); dielectric constant κ 3% low and 37% (76 cases); Tauc gap 13% low and 23% (31 cases, and 1 with no value). Over amorphous materials of all sorts, they were 1% high and 2% for 50 bond lengths, and 1% high and 13% for 53 coordination numbers. No formation energy or thermal conductivity was compared.", "properties": {"density": {"bar": "met", "least_change_taken_as_resolved": "12%"}, "Young's modulus": {"bar": "missed, with an error in a change of 21% (23% among films), against a bar of 11% and 64% for predicting no change", "least_change_taken_as_resolved": "26%"}, "refractive index": {"bar": "missed, with an error in a change of 4.1% among films, against a bar of 3.5% and 19% for predicting no change", "least_change_taken_as_resolved": "7%"}, "dielectric constant κ": {"bar": "missed, with an error in a change of 37% (45% among films), against a bar of 15% and 90% for predicting no change", "least_change_taken_as_resolved": "57%"}, "Tauc gap": {"bar": "missed, with an error in a change of 23%, against a bar of 9% and 39% for predicting no change", "least_change_taken_as_resolved": "26%"}, "mean bond length": {"bar": "missed, with an error in a change of 2.7% among films, against a bar of 2% and 22% for predicting no change", "least_change_taken_as_resolved": "4%"}, "mean coordination number": {"bar": "missed, with an error in a change of 13% (15% among films), against a bar of 10% and 69% for predicting no change", "least_change_taken_as_resolved": "17%"}}}, "density_g_per_cm3": {"mean": 4.446, "standard_error": 0.127, "cells": 6}, "youngs_modulus_gpa": {"mean": 64.97, "standard_error": 8.614, "cells": 5}, "refractive_index": {"mean": 1.84, "standard_error": 0.032, "cells": 4}, "static_dielectric_constant": {"mean": 10.616, "standard_error": 1.032, "cells": 4}, "tauc_gap_ev": {"mean": 4.674, "standard_error": 0.053, "cells": 4}, "mean_coordination": {"mean": 4.723, "standard_error": 0.078, "cells": 6}, "mean_bond_length_angstrom": {"mean": 1.859, "standard_error": 0.004, "cells": 6}, "formation_energy_ev_per_atom": {"mean": -2.255, "standard_error": 0.011, "cells": 6}, "reuss_lower_bound_on_youngs_modulus_gpa": 60.174, "neighbours": {"Ge": {"O": {"number": 4.197, "median_distance_angstrom": 1.76}}, "Hf": {"O": {"number": 5.957, "median_distance_angstrom": 2.064}}, "Nb": {"O": {"number": 5.417, "median_distance_angstrom": 1.936}}, "O": {"Ge": {"number": 1.228, "median_distance_angstrom": 1.76}, "Hf": {"number": 0.342, "median_distance_angstrom": 2.064}, "Nb": {"number": 0.65, "median_distance_angstrom": 1.936}}}, "spectrum": {"note": "Near and below the gap it includes the defect states that so fast a quench leaves.", "photon_energy_ev": [3.7, 4.2, 4.7, 5.2, 5.7, 6.2, 6.7, 7.2, 7.7], "epsilon_2": [0.0, 0.0, 0.043, 0.414, 1.403, 2.44, 2.746, 2.742, 2.876]}, "notes_on_the_results": {"remarks": ["Cell 5 gave no elastic constants. They came out unstable, which this method's noise can cause.", "HSE06's highest filled and lowest empty levels at Γ, which may be a defect's, lie 4.78, 4.53, 4.39, 4.73 eV apart in the cells. It puts the six levels on each side of the gap 1.16 eV further apart, on average, than r²SCAN does.", "Tauc's line is fitted to the cells' mean r²SCAN spectrum of independent electrons, raised by that much, where α is 30,000 to 200,000 cm⁻¹. α first reaches 10,000 cm⁻¹ at 4.85 eV and 100,000 cm⁻¹ at 5.45 eV.", "The cells' own indices are 1.776, 1.793, 1.888, 1.901, and those cells' mean density is 4.515 g/cm³."]}, "run_times": ["melt and quench on the learned potential PET-MAD-S 1.6 (with VASP's single points, to correct its pressure), 6 runs (97 to 100 atoms): 9,484 to 16,472 s each on 4 vCPUs (AMD EPYC).", "r²SCAN+rVV10 relaxation in VASP, 6 runs (97 to 100 atoms): 429 to 3,405 s each on 16 vCPUs (AMD EPYC, Intel Xeon).", "r²SCAN response to a field in VASP, 4 runs (97 to 100 atoms): 1,697 to 5,860 s each on 16 vCPUs (AMD EPYC, Intel Xeon).", "r²SCAN response to a field in VASP (again, by damped steps, as the Born charges had missed their sum rule), 2 runs (97 to 100 atoms): 2,999 to 5,361 s each on 16 vCPUs (AMD EPYC, Intel Xeon).", "r²SCAN+rVV10 force constants in VASP, 4 runs (97 to 100 atoms): 1,325 to 2,080 s each on 16 vCPUs (AMD EPYC, Intel Xeon).", "r²SCAN+rVV10 elastic constants in VASP, 5 runs (97 to 100 atoms): 2,374 to 3,619 s each on 16 vCPUs (AMD EPYC, Intel Xeon).", "HSE06 levels in VASP, 4 runs (97 to 100 atoms): 285 to 504 s each on 16 vCPUs (AMD EPYC, Intel Xeon).", "r²SCAN optical spectrum in VASP, 4 runs (97 to 100 atoms): 633 to 1,777 s each on 16 vCPUs (AMD EPYC).", "r²SCAN+rVV10 elastic constants in VASP, with no result: 2,130 s on 16 vCPUs (AMD EPYC)."]}